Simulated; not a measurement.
{"what": "The passage of one Co atom through monolayer 1H-MoSe₂ with O in place of one Se of the upper face.", "series": ["Metals through monolayer 1H-MoSe₂ with O in place of one Se of the upper face (the metal changes)", "Co through openings in monolayer 1H-MoSe₂ (the opening changes)", "Co through sheets with O in place of one chalcogen of the upper face (the sheet changes)"], "method": "Plane-wave PAW DFT in our DFT code, with a smooth cutoff about 540 eV, Gaussian smearing of 0.01 eV, a dipole correction and a search for lower electronic states at each minimum and top. Structures, and every value that names no other method, are from r²SCAN+rVV10 on Γ alone, at its own lattice constant. The values of HSE06+rVV10, rev-vdW-DF2, RPBE are single points at those structures, and not their own minima or saddles. HSE06's rVV10 has our DFT code's own fitted damping. RPBE has no dispersion. Each value under energies includes the change that r²SCAN+rVV10 gave on a Γ-centred 3×3 k-mesh. The periodic cell is neutral, with one guest, and the sheet free-standing, with no substrate, metal film or field. Energies are static, with no zero-point or thermal terms, and with collinear spin and no spin–orbit coupling.", "search": "The learned potential PET-MAD-S 1.6 proposed the structures: it dropped the atom on up to ten spots of each face (or of one, where they're alike) and put it at 16 random places in the sheet, all within 2.5 Å of the defect's middle, and relaxed 14 ways through, of which 3 had their minima relaxed in DFT. The minima and tops given here were then relaxed in r²SCAN+rVV10, with every atom free and the cell fixed, the tops by a climbing elastic band. The atom was also dropped into the widest channel in r²SCAN+rVV10 itself. The path is the lowest over all those hops, which may be joined through copies by symmetry. Hops that looked far lower than the highest weren't climbed. No path was tried on which the atom stays behind in place of one of the sheet's, so a lower route may exist. The landings and the path were chosen on the coarser k-mesh. In choosing the deepest minimum, one more within 0.15 eV of the lowest was also compared on the finer one.", "lab_check": "The barriers are unchecked, as we found no measured one for a metal's passage through a known opening. Against related measurements, mostly on supported sheets or bulk crystals, r²SCAN+rVV10 missed two of our marks. Taking a top under the free atom's energy plus 0.3 eV as passable, it gave 4 of 5 reported outcomes (3 of them inferred with DFT's help), but not the only one that was blocked, Au at bilayer silica. For K on graphene it gave a binding 46% (0.46 eV) stronger, and a height just over 7% lower, than those on graphite, against marks of 25% and 7%. It met our marks on 6 bond lengths in graphene's holes (1.2% off on average; 4 are EXAFS fits of N-doped carbon powders) and on adatoms' sites and magnetism (5 of 6 right, but not Co's site).", "known_errors": "The search can miss a lower path or minimum. A second one, with other random starts and twice the effort, moved 5 of 58 random cases' barriers by over 0.1 eV: one down by 0.4 eV (53%), and four up by 8 to 14%. Another learned potential led DFT to a barrier over 0.1 eV lower in 2 of 27 (by 4 to 5%), and to such a deeper minimum in 1 of 28 (by 7% of its binding). Cells about twice as large moved 10 barriers by 0.05 eV on average (1.5% of their mean, but 45% of the smallest), and their binding energies by up to 7%, though the cases that depend most on the k-mesh weren't among them. In 4 cases VASP, on the same structures, differed by up to 0.02 eV in the barrier (at most 8%) and up to 0.13 eV in the binding energy (29% of that one).", "definitions": "A minimum counts if the guest has pulled none of the sheet's atoms from its place and lies within 3.3 Å of the defect's axis, or else only where no other was found. A landing is the lowest such one that an atom dropped from that side relaxed into, which can lie within the sheet, or at which the proposed paths stopped at over 2.2 Å from the middle on that side, if the way from there has the same top. A barrier is the path's top over that landing, so it leaves out the energy to get away again afterwards. The binding energy is the free atom's and the empty sheet's, less that of the deepest minimum that counts, which needn't lie on the path. A height is over the sheet's middle plane, as that lies about the atom. The solid metal is hcp Co.", "empty_sheet": {"cell": "Mo27Se53O1", "unstrained_lattice_constant_A": 3.304, "faces_are_alike": false, "widest_straight_channel_radius_to_the_nuclei_A": 1.83, "cell_moment_muB": {"r²SCAN+rVV10": 0.0, "HSE06+rVV10": 0.0, "rev-vdW-DF2": 0.0, "RPBE": 0.0}, "highest_filled_and_lowest_empty_level_from_the_upper_vacuum_eV": {"r²SCAN+rVV10": [-5.63, -4.09], "HSE06+rVV10": [-5.86, -3.95]}, "about": "This is the lowest form that was found from starts near the plain cut. One whose atoms have hopped to other sites could be lower.", "largest_move_as_the_opening_relaxed_A": 0.25}, "free_atom_moment_muB": {"r²SCAN+rVV10": 3.0, "HSE06+rVV10": 3.0, "rev-vdW-DF2": 3.0, "RPBE": 3.0}, "outcome": "In r²SCAN+rVV10 the cell's moment is 3 μB at the upper landing and 1 at the top, so the barrier assumes that the spin changes freely on the way.", "energies": {"barrier_from_above_eV": {"r²SCAN+rVV10": 1.52, "HSE06+rVV10": 1.92, "rev-vdW-DF2": 1.15, "RPBE": 1.45}, "barrier_from_below_eV": {"r²SCAN+rVV10": 1.5, "HSE06+rVV10": 1.57, "rev-vdW-DF2": 1.41, "RPBE": 1.74}, "binding_energy_eV": {"r²SCAN+rVV10": 2.04, "HSE06+rVV10": 1.51, "rev-vdW-DF2": 2.09, "RPBE": 1.32}, "top_over_the_free_atom_eV": {"r²SCAN+rVV10": -0.52, "HSE06+rVV10": 0.41, "rev-vdW-DF2": -0.94, "RPBE": 0.13}, "deepest_minimum_over_the_solid_metal_eV": {"r²SCAN+rVV10": 2.85}, "top_over_the_solid_metal_eV": {"r²SCAN+rVV10": 4.37}, "deepest_minimum_over_an_adatom_on_the_perfect_sheet_eV": {"r²SCAN+rVV10": -0.04, "HSE06+rVV10": -0.39, "rev-vdW-DF2": 0.24, "RPBE": 0.26}, "top_over_an_adatom_on_the_perfect_sheet_eV": {"r²SCAN+rVV10": 1.48, "HSE06+rVV10": 1.53, "rev-vdW-DF2": 1.39, "RPBE": 1.71}}, "agreement": {"barrier_from_above": "The 4 functionals span 0.77 eV (51% of r²SCAN+rVV10's value), and agree on the sign.", "binding_energy": "The 4 functionals span 0.77 eV (38% of r²SCAN+rVV10's value), and agree on the sign.", "top_over_the_free_atom": "The 4 functionals span 1.35 eV (260% of r²SCAN+rVV10's value), and differ in sign."}, "rates": {"about": "log₁₀ of the passages a second of an atom at the upper landing, by Arrhenius's law with an assumed, and not calculated, attempt frequency of 10¹³ per second. It leaves out getting away on the far side, and the atom's leaving by easier ways.", "at_100_C": {"r²SCAN+rVV10": -7.5, "HSE06+rVV10": -12.9, "rev-vdW-DF2": -2.5, "RPBE": -6.6, "spread_in_decades": 10.4}, "at_400_C": {"r²SCAN+rVV10": 1.6, "HSE06+rVV10": -1.4, "rev-vdW-DF2": 4.4, "RPBE": 2.1, "spread_in_decades": 5.8}}, "landing_from_above": {"height_A": 2.57, "nearest_neighbours_A": {"O": [1.97], "Se": [2.39, 2.39], "Mo": [2.62]}, "guest_hirshfeld_moment_muB": 2.3, "guest_bader_charge_e": 0.52, "largest_move_of_a_sheet_atom_A": 0.11, "cell_moment_muB": {"r²SCAN+rVV10": 3.0, "HSE06+rVV10": 3.0, "rev-vdW-DF2": 1.0, "RPBE": 1.0}, "highest_filled_and_lowest_empty_level_from_the_upper_vacuum_eV": {"r²SCAN+rVV10": [-4.32, -4.05], "HSE06+rVV10": [-4.38, -3.83]}}, "landing_from_below": {"height_A": -2.59, "nearest_neighbours_A": {"Se": [2.21, 2.23, 2.26], "Mo": [2.58]}, "guest_hirshfeld_moment_muB": 1.3, "guest_bader_charge_e": 0.4, "largest_move_of_a_sheet_atom_A": 0.19, "cell_moment_muB": {"r²SCAN+rVV10": 1.0, "HSE06+rVV10": 1.0, "rev-vdW-DF2": 1.0, "RPBE": 1.0}, "highest_filled_and_lowest_empty_level_from_the_upper_vacuum_eV": {"r²SCAN+rVV10": [-4.83, -4.17], "HSE06+rVV10": [-4.83, -3.96]}}, "top_of_the_path": {"height_A": 0.03, "nearest_neighbours_A": {"Mo": [2.21, 2.26, 2.26], "Se": [2.43, 2.43, 2.46, 2.46]}, "guest_hirshfeld_moment_muB": 0.92, "guest_bader_charge_e": 0.26, "largest_move_of_a_sheet_atom_A": 0.42, "cell_moment_muB": {"r²SCAN+rVV10": 1.0, "HSE06+rVV10": 1.0, "rev-vdW-DF2": 1.0, "RPBE": 1.0}, "highest_filled_and_lowest_empty_level_from_the_upper_vacuum_eV": {"r²SCAN+rVV10": [-4.91, -4.37], "HSE06+rVV10": [-5.33, -4.23]}, "energy_of_bending_the_sheet_alone_eV": 2.82}, "path": {"about": "From above to below, in r²SCAN+rVV10, without the finer mesh. Energies count from the landing from above, and the images' include the smearing's entropy.", "steps": [{"minimum_eV": 0.0, "height_A": 2.57, "nearest_neighbours_A": {"O": [1.97], "Se": [2.39, 2.39], "Mo": [2.62]}}, {"hop": "climbed", "top_eV": 0.3, "images_height_A": [2.57, 2.32, 2.0, 1.63, 1.22], "images_eV": [0.0, 0.12, 0.3, 0.29, 0.02], "images_cell_moment_muB": [3.0, 1.0, 1.0, 1.0, 1.0]}, {"minimum_eV": 0.02, "height_A": 1.22, "nearest_neighbours_A": {"O": [1.78], "Mo": [2.17, 2.46, 2.77], "Se": [2.31, 2.46]}}, {"hop": "climbed", "top_eV": 1.53, "images_height_A": [1.22, 2.04, 0.86, 0.03, -0.69, -1.64, -1.35], "images_eV": [0.02, 0.22, 0.68, 1.53, 0.76, 0.33, 0.33], "images_cell_moment_muB": [1.0, 1.0, 1.0, 1.0, 1.0, 1.0, 1.0]}, {"minimum_eV": 0.33, "height_A": -1.35, "nearest_neighbours_A": {"Mo": [2.17, 2.59, 2.64], "Se": [2.18, 2.26, 2.38]}}, {"hop": "climbed", "top_eV": 0.81, "images_height_A": [-1.35, -1.7, -1.97, -2.39, -2.69, -2.7, -2.59], "images_eV": [0.33, 0.36, 0.26, 0.44, 0.81, 0.38, 0.01], "images_cell_moment_muB": [1.0, 1.0, 1.0, 1.0, 1.0, 1.0, 1.0], "its_dips_relaxed": [{"minimum_eV": 0.25, "height_A": -1.88, "nearest_neighbours_A": {"Se": [2.17, 2.17, 2.17], "Mo": [2.65, 2.65, 2.74]}}]}, {"minimum_eV": 0.01, "height_A": -2.59, "nearest_neighbours_A": {"Se": [2.21, 2.23, 2.26], "Mo": [2.58]}}], "crosses_this_far_from_the_axis_A": 2.0, "higher_paths_tops_eV": [1.74, 2.21]}, "structures": {"about": "Cartesian positions in Å, from r²SCAN+rVV10, of the guest and of 24 of the sheet's atoms about its way.", "cell": [[14.866, 8.583, 0.0], [-14.866, 8.583, 0.0], [0.0, 0.0, 17.0]], "empty": ["Mo 3.28 -1.89 -0.03", "Mo 1.55 0.89 -0.09", "Se 3.20 0.01 1.62", "Se 3.30 0.01 -1.68", "Mo -1.55 0.89 -0.10", "O 0.00 0.00 0.93", "Se 0.00 0.00 -1.90", "Mo -3.29 3.79 0.00", "Se -1.61 2.77 1.62", "Se -1.66 2.85 -1.68", "Mo 0.00 3.79 -0.03", "Se 1.61 2.77 1.62", "Se 1.66 2.85 -1.68", "Se 0.00 5.68 1.66", "Se 0.00 5.73 -1.65", "Mo 3.29 3.79 0.00", "Mo -3.28 -1.90 -0.03", "Se -1.59 -2.78 1.62", "Se -1.64 -2.86 -1.68", "Mo 0.00 -1.78 -0.10", "Se 1.59 -2.78 1.62", "Se 1.64 -2.86 -1.68", "Se -3.20 0.01 1.62", "Se -3.30 0.01 -1.68"], "landing_from_above": ["Co -1.09 0.63 2.49", "Mo 3.28 -1.90 -0.03", "Mo 1.57 0.91 -0.09", "Se 3.21 0.01 1.62", "Se 3.30 0.01 -1.69", "Mo -1.54 0.89 -0.08", "O 0.03 -0.02 1.00", "Se 0.00 0.00 -1.87", "Mo -3.33 3.79 0.01", "Se -1.59 2.83 1.71", "Se -1.67 2.84 -1.66", "Mo 0.01 3.79 -0.01", "Se 1.62 2.77 1.63", "Se 1.66 2.85 -1.68", "Se 0.01 5.70 1.66", "Se 0.00 5.72 -1.65", "Mo 3.30 3.79 0.00", "Mo -3.28 -1.91 -0.01", "Se -1.59 -2.79 1.63", "Se -1.64 -2.86 -1.68", "Mo 0.00 -1.81 -0.09", "Se 1.60 -2.79 1.62", "Se 1.64 -2.87 -1.69", "Se -3.25 -0.04 1.71", "Se -3.30 0.02 -1.66"], "landing_from_below": ["Co -1.67 1.02 -2.76", "Mo 3.28 -1.90 -0.02", "Mo 1.55 0.90 -0.11", "Se 3.19 0.01 1.62", "Se 3.32 0.01 -1.68", "Mo -1.52 0.91 -0.18", "O -0.02 0.00 0.86", "Se 0.12 -0.09 -2.03", "Mo -3.32 3.80 -0.01", "Se -1.61 2.75 1.55", "Se -1.67 3.00 -1.80", "Mo 0.02 3.80 -0.05", "Se 1.60 2.76 1.61", "Se 1.68 2.85 -1.71", "Se 0.00 5.67 1.66", "Se 0.01 5.76 -1.65", "Mo 3.29 3.79 0.01", "Mo -3.27 -1.93 -0.05", "Se -1.59 -2.78 1.61", "Se -1.63 -2.89 -1.70", "Mo -0.01 -1.81 -0.11", "Se 1.58 -2.78 1.62", "Se 1.65 -2.89 -1.68", "Se -3.16 0.02 1.54", "Se -3.40 -0.05 -1.78"], "top_of_the_path": ["Co 0.00 2.00 -0.03", "Mo 3.36 -1.93 -0.03", "Mo 1.82 0.66 -0.09", "Se 3.33 -0.09 1.70", "Se 3.44 -0.08 -1.78", "Mo -1.82 0.66 -0.09", "O 0.00 -0.11 0.91", "Se 0.00 -0.05 -1.87", "Mo -3.33 3.82 0.01", "Se -1.62 2.80 1.59", "Se -1.65 2.86 -1.63", "Mo 0.00 4.21 0.00", "Se 1.62 2.80 1.59", "Se 1.65 2.86 -1.63", "Se 0.00 5.91 1.77", "Se 0.00 5.94 -1.73", "Mo 3.33 3.82 0.01", "Mo -3.36 -1.93 -0.04", "Se -1.61 -2.79 1.61", "Se -1.66 -2.88 -1.69", "Mo 0.00 -1.83 -0.10", "Se 1.61 -2.79 1.61", "Se 1.66 -2.88 -1.69", "Se -3.33 -0.09 1.70", "Se -3.44 -0.08 -1.78"]}, "run_times": ["relaxation with r²SCAN+rVV10 in our DFT code (3 atoms): 7 s on 8 vCPUs (AMD EPYC).", "starting structures, relaxed by the learned potential PET-MAD-S 1.6 (81 atoms): 52 s on 4 vCPUs (AMD EPYC).", "r²SCAN+rVV10 relaxations in our DFT code, with searches for lower electronic states, 18 runs (81 to 82 atoms): 172 to 2,397 s each on 16 vCPUs (AMD EPYC).", "a search for resting places and paths, by the learned potential PET-MAD-S 1.6 (82 atoms): 1,117 s on 8 vCPUs (Intel Xeon).", "r²SCAN+rVV10 climbing elastic band in our DFT code, with a search for lower electronic states at its top, 8 runs (82 atoms): 2,051 to 5,263 s each on 16 vCPUs (AMD EPYC).", "single points in our DFT code, with searches for lower electronic states, by r²SCAN+rVV10, rev-vdW-DF2, RPBE, 6 runs (1 to 82 atoms): 204 to 1,687 s each on 16 vCPUs (AMD EPYC).", "HSE06+rVV10 single point in our DFT code, started from r²SCAN+rVV10's, with searches for lower electronic states, 5 runs (1 to 82 atoms): 25 to 115 s each on one H200.", "single points in our DFT code, with searches for lower electronic states, by r²SCAN+rVV10 (81 atoms): 936 s on 16 vCPUs (AMD EPYC).", "r²SCAN+rVV10 relaxation of the solid metal in our DFT code (2 atoms): 16 s on 8 vCPUs (AMD EPYC)."]}